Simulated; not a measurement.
{"formula": "SrRhC2", "space_group": "P4_1", "property": "plasma frequency and Fermi velocity", "method": {"name": "r²SCAN", "program": "The DFT code and BoltzTraP2 26.3.1", "known_error": "In our tests on 28 metals, its plasma frequencies missed the measured ones by 13% in the median and were mostly too high, most of all in the magnets Fe and FeSn, at 1.7 and 2.6 times the measured."}, "notes": ["BoltzTraP2 interpolated the bands from 132 irreducible k-points. The sums over the Fermi surface are at 300 K, without spin–orbit coupling. The plasma frequency is Drude's, unscreened. All electrons are taken to have one mean free path λ, which isn't calculated. Correlations that make electrons heavier are left out."], "structure": {"cell": {"a": 4.081, "c": 14.785}, "sites": [["Sr", "4a", 0.1463, 0.1494, 0], ["Rh", "4a", 0.3506, 0.3579, 0.5955], ["C", "4a", 0.133, 0.647, 0.1368], ["C", "4a", 0.325, 0.6628, 0.2098]], "relaxed_in": "r²SCAN", "starting_structure": "a calculated one from the Alexandria database"}, "values": {"plasma_frequency_eV": 2.68, "rms_fermi_velocity_1e5_m_per_s": 3.63, "resistivity_times_mean_free_path_1e-16_ohm_m2": 26.3, "lowest_plasma_frequency_eV": 2.15, "highest_plasma_frequency_eV": 3.5, "resistivity_times_mean_free_path_along_best_axis_1e-16_ohm_m2": 16.9, "resistivity_times_mean_free_path_along_worst_axis_1e-16_ohm_m2": 36.4}, "ground_state": {"method": "r²SCAN", "program": "dft", "energy_above_hull_meV_per_atom": 53, "magnetic_order": "none"}, "notes_on_the_results": {"notes": ["The plasma frequency is 2.15 eV in the ab plane and 3.50 along c, with a root mean square of 2.68. On their own k-mesh, these sums have 0.32 states per eV and atom at the Fermi level.", "The resistivity times λ is 36.4 × 10⁻¹⁶ Ω m² in the ab plane and 16.9 along c, with a harmonic mean of 26.3."]}, "run_times": {"this_property": ["r²SCAN single point with band energies, 3 runs (16 atoms, 196 k-points): from 25 s (bands at 132 k-points) to 78 s (bands at 320 k-points) on 16 vCPUs (Intel Xeon), summing to 2.2 min.", "BoltzTraP2, band interpolation and Boltzmann transport, 2 runs (16 atoms, 6 bands): 5 s (132 irreducible k-points) and 7 s (58 irreducible k-points) on 4 vCPUs (AMD EPYC).", "Together these used 37 vCPU-minutes."]}}